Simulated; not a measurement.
{"material": "amorphous AlN on 3C-SiC", "family": "amorphous insulators on silicon, germanium and other cubic channels", "design": {"channel": "3C-SiC", "host": "Al", "guest": null, "share": 0.4, "nitrogen": 1}, "what": "one periodic stack of partly crystallised AlN and 3C-SiC(001), with two interfaces", "formula": "Al62C60N74O2Si70", "method": "A stack is periodic, with two abrupt interfaces on 3C-SiC(001), and has no native oxide, interlayer, hydrogen or fixed charge. Both of the channel's faces end in Si. The insulator has just enough extra anions to take the electrons of the faces' cut bonds. The insulator was melted and quenched between the faces by the learned potential PET-MAD, with every mass set to 25 u, under restraints that keep the channel whole, its back bonds free of anions, the anions apart and the film unpolarised. Then r²SCAN relaxed it for up to about eight steps at one k-point, with the channel's inner planes held, and lined up the two sides by the potentials at their atoms. The insulator's edges are medians over 6 cells of the glass alone, which PET-MAD quenched and r²SCAN relaxed. They are from PBE0 with 1/ε∞ of exact exchange, in one snapshot of PET-MAD's zero-point and 300 K vibrations. The channel's edges are HSE06's at r²SCAN's lattice, with the valence edge raised as spin–orbit coupling raises r²SCAN's. The code is our DFT code, but for the channel's lattice and spin–orbit shift and the glass's ε∞, which are VASP's.", "check_against_measurements": {"summary": "This method failed its check, against internal photoemission from one group on 12 channels and photoemission from seven groups on silicon. Between channels, a change in the insulator's conduction edge over the channel's valence edge was 0.68 eV off (root mean square), where 0.5 was allowed and predicting no change gives 0.70. A change of insulator was 0.69 eV off for electrons, against 0.64, and 0.87 for holes, against 0.92. Without silica, both were about twice as far off as predicting no change. Against internal photoemission, the conduction edges of insulators other than silica lay 0.5 eV too low on silicon, on average, and 0.5 eV too high on germanium. Barriers for holes were 0.7 eV too high on average, and Al₂O₃'s and HfO₂'s on silicon 0.9 to 2.3 eV too high. Nine of the alloy channels weren't compared, SiGe among them. The channel's gap, which the barrier for electrons subtracts, is unchecked, as are the density, the permittivity and the bonds.", "properties": {}}, "caveats": ["The potential feels no long-range field, and it sets where the ions near the interface end up, and so the interface's dipole. Melting eight pairs again in r²SCAN moved their mean barriers by up to 0.7 eV, and the standard errors leave that out.", "A stack has a gap if r²SCAN gives it over 0.3 eV at its one k-point. The others are averaged in, and the mean is unsound if they are the majority.", "By our own rule, a cell is partly crystallised if its cations' strongest Bragg peak is over half a perfect crystal's. Glassy ones have 0.15 to 0.4 of it, and some lie between.", "The hybrid's gaps of these glasses can miss those of real films by about 2 eV either way. Silica's is 9.9 eV against a measured 8.9 (Afanas'ev and Stesmans, 2000)."], "this_stack": {"electron_barrier_ev": 0.729, "hole_barrier_ev": 0.688, "r2scan_gap_at_one_k_point_ev": 0.031}, "mean_of_all_stacks": {"electron_barrier_ev": 1.843, "hole_barrier_ev": -0.426, "percent_with_a_gap": 70.0}, "partly_crystallised": true, "strongest_bragg_peak_of_the_cations": 0.529, "mean_atom_of_the_channel_faces": {"bonds_to_insulator_anions": 2.0, "bonds_to_insulator_cations": 0.0, "bonds_along_the_face": 0.0, "share_with_under_four_bonds": 0.0}, "largest_force_left_ev_angstrom": 0.151, "quench_ps": 13.8, "structure_from_learned_potential": {"lattice_angstrom": [[8.708, 4.354, 0.0], [-4.354, 8.708, 0.0], [0.0, 0.0, 30.946]], "sites_fractional": [["Si", 0.9975, 0.9964, 0.4199], ["Si", 0.2972, 0.0956, 0.4204], ["Si", 0.1992, 0.4009, 0.4205], ["Si", 0.4993, 0.4996, 0.421], ["Si", 0.3977, 0.7975, 0.4206], ["Si", 0.6969, 0.8987, 0.4218], ["Si", 0.5984, 0.1952, 0.421], ["Si", 0.9007, 0.3, 0.4197], ["Si", 0.8018, 0.6015, 0.4206], ["Si", 0.1003, 0.6989, 0.4207], ["C", 0.2486, 0.2487, 0.3872], ["C", 0.3477, 0.947, 0.3864], ["C", 0.4492, 0.6487, 0.3866], ["C", 0.549, 0.348, 0.3876], ["C", 0.6497, 0.0475, 0.3869], ["C", 0.7503, 0.7508, 0.387], ["C", 0.8504, 0.4508, 0.3866], ["C", 0.9506, 0.1489, 0.3865], ["C", 0.049, 0.8476, 0.3864], ["C", 0.1488, 0.5497, 0.3864], ["Si", 0.0999, 0.1997, 0.3509], ["Si", 0.1989, 0.8989, 0.3507], ["Si", 0.2997, 0.5995, 0.3509], ["Si", 0.3993, 0.2993, 0.3513], ["Si", 0.4989, 0.9989, 0.3511], ["Si", 0.5997, 0.6999, 0.3512], ["Si", 0.699, 0.3997, 0.3513], ["Si", 0.7992, 0.0992, 0.351], ["Si", 0.8991, 0.7996, 0.3508], ["Si", 0.9997, 0.5002, 0.3507], ["C", 0.15, 0.05, 0.3166], ["C", 0.45, 0.15, 0.3166], ["C", 0.35, 0.45, 0.3166], ["C", 0.65, 0.55, 0.3166], ["C", 0.55, 0.85, 0.3166], ["C", 0.85, 0.95, 0.3166], ["C", 0.75, 0.25, 0.3166], ["C", 0.05, 0.35, 0.3166], ["C", 0.95, 0.65, 0.3166], ["C", 0.25, 0.75, 0.3166], ["Si", 0.0, 0.0, 0.2814], ["Si", 0.3, 0.1, 0.2814], ["Si", 0.2, 0.4, 0.2814], ["Si", 0.5, 0.5, 0.2814], ["Si", 0.4, 0.8, 0.2814], ["Si", 0.7, 0.9, 0.2814], ["Si", 0.6, 0.2, 0.2814], ["Si", 0.9, 0.3, 0.2814], ["Si", 0.8, 0.6, 0.2814], ["Si", 0.1, 0.7, 0.2814], ["C", 0.25, 0.25, 0.2462], ["C", 0.35, 0.95, 0.2462], ["C", 0.45, 0.65, 0.2462], ["C", 0.55, 0.35, 0.2462], ["C", 0.65, 0.05, 0.2462], ["C", 0.75, 0.75, 0.2462], ["C", 0.85, 0.45, 0.2462], ["C", 0.95, 0.15, 0.2462], ["C", 0.05, 0.85, 0.2462], ["C", 0.15, 0.55, 0.2462], ["Si", 0.1, 0.2, 0.211], ["Si", 0.2, 0.9, 0.211], ["Si", 0.3, 0.6, 0.211], ["Si", 0.4, 0.3, 0.211], ["Si", 0.5, 1.0, 0.211], ["Si", 0.6, 0.7, 0.211], ["Si", 0.7, 0.4, 0.211], ["Si", 0.8, 0.1, 0.211], ["Si", 0.9, 0.8, 0.211], ["Si", 1.0, 0.5, 0.211], ["C", 0.15, 0.05, 0.1759], ["C", 0.45, 0.15, 0.1759], ["C", 0.35, 0.45, 0.1759], ["C", 0.65, 0.55, 0.1759], ["C", 0.55, 0.85, 0.1759], ["C", 0.85, 0.95, 0.1759], ["C", 0.75, 0.25, 0.1759], ["C", 0.05, 0.35, 0.1759], ["C", 0.95, 0.65, 0.1759], ["C", 0.25, 0.75, 0.1759], ["Si", 0.0, 0.0, 0.1407], ["Si", 0.3, 0.1, 0.1407], ["Si", 0.2, 0.4, 0.1407], ["Si", 0.5, 0.5, 0.1407], ["Si", 0.4, 0.8, 0.1407], ["Si", 0.7, 0.9, 0.1407], ["Si", 0.6, 0.2, 0.1407], ["Si", 0.9, 0.3, 0.1407], ["Si", 0.8, 0.6, 0.1407], ["Si", 0.1, 0.7, 0.1407], ["C", 0.25, 0.25, 0.1055], ["C", 0.35, 0.95, 0.1055], ["C", 0.45, 0.65, 0.1055], ["C", 0.55, 0.35, 0.1055], ["C", 0.65, 0.05, 0.1055], ["C", 0.75, 0.75, 0.1055], ["C", 0.85, 0.45, 0.1055], ["C", 0.95, 0.15, 0.1055], ["C", 0.05, 0.85, 0.1055], ["C", 0.15, 0.55, 0.1055], ["Si", 0.0995, 0.2012, 0.0694], ["Si", 0.2001, 0.8994, 0.0695], ["Si", 0.2997, 0.6007, 0.0699], ["Si", 0.3996, 0.3018, 0.0697], ["Si", 0.5001, 0.001, 0.0698], ["Si", 0.6002, 0.7011, 0.07], ["Si", 0.7001, 0.4023, 0.0696], ["Si", 0.8013, 0.1008, 0.0696], ["Si", 0.9015, 0.7997, 0.0695], ["Si", 0.9997, 0.5014, 0.0696], ["C", 0.1504, 0.0526, 0.033], ["C", 0.4508, 0.1521, 0.0325], ["C", 0.3495, 0.4502, 0.0337], ["C", 0.6506, 0.5527, 0.0344], ["C", 0.551, 0.8535, 0.0343], ["C", 0.8539, 0.953, 0.0336], ["C", 0.7517, 0.2509, 0.0332], ["C", 0.0494, 0.3505, 0.0331], ["C", 0.9518, 0.6506, 0.0337], ["C", 0.2505, 0.7497, 0.0342], ["Si", 0.0038, 0.9948, 0.9966], ["Si", 0.2996, 0.1012, 0.9981], ["Si", 0.1971, 0.4073, 0.998], ["Si", 0.4991, 0.5096, 0.9992], ["Si", 0.4022, 0.7965, 0.9995], ["Si", 0.7048, 0.8975, 0.9996], ["Si", 0.6028, 0.2049, 0.9983], ["Si", 0.899, 0.3077, 0.9968], ["Si", 0.8014, 0.6054, 0.9978], ["Si", 0.1006, 0.6977, 0.9971], ["Al", 0.7912, 0.1028, 0.493], ["N", 0.7403, 0.2828, 0.7487], ["Al", 0.9567, 0.5428, 0.7927], ["N", 0.6529, 0.5526, 0.4508], ["N", 0.4001, 0.4176, 0.7361], ["N", 0.6314, 0.5661, 0.7319], ["Al", 0.8887, 0.3105, 0.5622], ["Al", 0.8944, 0.9703, 0.704], ["N", 0.9235, 0.6676, 0.5935], ["Al", 0.1254, 0.2912, 0.8235], ["N", 0.8537, 0.9687, 0.5921], ["N", 0.1524, 0.0389, 0.8945], ["N", 0.4598, 0.6283, 0.5257], ["N", 0.3473, 0.9092, 0.5278], ["Al", 0.2119, 0.0525, 0.7016], ["Al", 0.8327, 0.2974, 0.7001], ["N", 0.755, 0.7562, 0.9703], ["N", 0.4475, 0.1378, 0.451], ["N", 0.2473, 0.7292, 0.8921], ["N", 0.7456, 0.7527, 0.5223], ["Al", 0.2622, 0.7877, 0.8336], ["N", 0.6421, 0.7443, 0.8123], ["Al", 0.26, 0.5308, 0.7581], ["Al", 0.2864, 0.195, 0.5685], ["Al", 0.8009, 0.093, 0.924], ["Al", 0.5046, 0.4627, 0.5527], ["Al", 0.201, 0.88, 0.9279], ["N", 0.1502, 0.0827, 0.595], ["N", 0.3532, 0.6226, 0.8034], ["N", 0.9079, 0.6812, 0.7557], ["Al", 0.304, 0.9695, 0.6118], ["N", 0.3515, 0.95, 0.9661], ["N", 0.0641, 0.8501, 0.9684], ["Al", 0.8991, 0.3295, 0.8623], ["N", 0.3684, 0.367, 0.584], ["N", 0.5474, 0.8478, 0.8981], ["Al", 0.6957, 0.424, 0.6323], ["N", 0.9433, 0.1601, 0.5242], ["N", 0.8502, 0.9494, 0.4525], ["Al", 0.4344, 0.938, 0.7119], ["Al", 0.503, 0.0002, 0.9298], ["N", 0.751, 0.262, 0.8946], ["Al", 0.4211, 0.1037, 0.7912], ["N", 0.6261, 0.8279, 0.6091], ["N", 0.3071, 0.2401, 0.8211], ["N", 0.8506, 0.4698, 0.6701], ["Al", 0.0067, 0.012, 0.7818], ["N", 0.8416, 0.4529, 0.9685], ["Al", 0.6843, 0.5627, 0.8416], ["N", 0.8502, 0.454, 0.5228], ["Al", 0.7046, 0.4261, 0.9284], ["Al", 0.0796, 0.7782, 0.7507], ["N", 0.0481, 0.3532, 0.4523], ["Al", 0.6012, 0.4003, 0.7633], ["N", 0.2481, 0.7469, 0.4527], ["Al", 0.7485, 0.8133, 0.7675], ["N", 0.7271, 0.2664, 0.5975], ["Al", 0.6953, 0.9111, 0.5602], ["N", 0.5515, 0.358, 0.9661], ["Al", 0.3028, 0.6014, 0.4958], ["N", 0.3462, 0.4527, 0.4515], ["Al", 0.0091, 0.0143, 0.5613], ["N", 0.6546, 0.5908, 0.8994], ["Al", 0.7668, 0.1401, 0.7859], ["Al", 0.4879, 0.9914, 0.4977], ["O", 0.111, 0.4444, 0.7859], ["N", 0.953, 0.6509, 0.4537], ["Al", 0.0019, 0.958, 0.8631], ["N", 0.4566, 0.1592, 0.8976], ["Al", 0.0806, 0.2111, 0.637], ["N", 0.1536, 0.5603, 0.5296], ["Al", 0.4633, 0.659, 0.9098], ["Al", 0.9946, 0.5326, 0.6306], ["Al", 0.827, 0.8034, 0.6215], ["N", 0.2498, 0.2544, 0.9646], ["N", 0.1735, 0.6152, 0.6222], ["Al", 0.7048, 0.3986, 0.4884], ["Al", 0.093, 0.1982, 0.4898], ["N", 0.7537, 0.2473, 0.4505], ["Al", 0.1941, 0.5428, 0.9084], ["N", 0.2112, 0.2231, 0.6768], ["N", 0.6546, 0.0528, 0.9661], ["Al", 0.8087, 0.6155, 0.7093], ["N", 0.1489, 0.5489, 0.9669], ["Al", 0.3095, 0.0927, 0.8631], ["N", 0.3175, 0.8259, 0.5711], ["Al", 0.4881, 0.7016, 0.5938], ["Al", 0.3753, 0.2674, 0.702], ["Al", 0.6044, 0.7783, 0.6702], ["N", 0.5542, 0.3409, 0.512], ["N", 0.251, 0.231, 0.5133], ["N", 0.8385, 0.9349, 0.8915], ["Al", 0.5943, 0.6989, 0.4921], ["N", 0.3735, 0.9468, 0.8257], ["Al", 0.9005, 0.8033, 0.4935], ["Al", 0.271, 0.7056, 0.6683], ["N", 0.4491, 0.6536, 0.9698], ["Al", 0.2054, 0.4629, 0.585], ["N", 0.544, 0.34, 0.663], ["N", 0.5667, 0.8297, 0.7293], ["N", 0.1453, 0.0429, 0.4516], ["Al", 0.5961, 0.233, 0.8579], ["N", 0.4565, 0.6561, 0.655], ["N", 0.853, 0.4857, 0.834], ["N", 0.9019, 0.1426, 0.6704], ["Al", 0.3999, 0.2925, 0.4873], ["N", 0.5444, 0.8452, 0.4522], ["N", 0.0483, 0.8575, 0.5267], ["Al", 0.5101, 0.2582, 0.6106], ["O", 0.4264, 0.1033, 0.5974], ["N", 0.9522, 0.1529, 0.9627], ["N", 0.0812, 0.3477, 0.8827], ["Al", 0.5154, 0.6866, 0.7703], ["Al", 0.5607, 0.9056, 0.8406], ["N", 0.0721, 0.9585, 0.7267], ["N", 0.0826, 0.8611, 0.813], ["N", 0.0359, 0.3631, 0.5999], ["Al", 0.7851, 0.6028, 0.5587], ["Al", 0.1193, 0.7167, 0.5699], ["N", 0.6331, 0.5421, 0.5893], ["Al", 0.7255, 0.7797, 0.9117], ["N", 0.3672, 0.4712, 0.8947], ["N", 0.8254, 0.9814, 0.7597], ["N", 0.3835, 0.0996, 0.733], ["Al", 0.0088, 0.5036, 0.4953], ["N", 0.6067, 0.0943, 0.8164], ["Al", 0.1035, 0.2055, 0.9238], ["N", 0.9643, 0.1669, 0.8167], ["N", 0.572, 0.4052, 0.8235], ["Al", 0.3912, 0.443, 0.8355], ["Al", 0.4024, 0.3155, 0.9281], ["N", 0.3061, 0.9079, 0.6682], ["N", 0.1984, 0.6655, 0.7219], ["Al", 0.1984, 0.8963, 0.4939], ["Al", 0.7978, 0.116, 0.6229], ["N", 0.6474, 0.0347, 0.5202], ["Al", 0.4948, 0.5074, 0.6911], ["N", 0.8059, 0.7971, 0.6799]]}, "structure_after_r2scan": {"lattice_angstrom": [[8.708, 4.354, 0.0], [-4.354, 8.708, 0.0], [0.0, 0.0, 30.946]], "sites_fractional": [["Si", 0.9993, 0.9974, 0.4205], ["Si", 0.2989, 0.095, 0.4208], ["Si", 0.1995, 0.4009, 0.4206], ["Si", 0.4992, 0.4992, 0.4212], ["Si", 0.3981, 0.7978, 0.4211], ["Si", 0.6982, 0.8984, 0.4222], ["Si", 0.5985, 0.195, 0.4215], ["Si", 0.9017, 0.2996, 0.4203], ["Si", 0.8015, 0.6009, 0.421], ["Si", 0.1014, 0.6988, 0.4211], ["C", 0.2494, 0.2483, 0.3876], ["C", 0.3483, 0.9468, 0.3868], ["C", 0.4495, 0.6487, 0.3871], ["C", 0.5493, 0.3476, 0.388], ["C", 0.6501, 0.0475, 0.3874], ["C", 0.7506, 0.7505, 0.3875], ["C", 0.8506, 0.4504, 0.3872], ["C", 0.9514, 0.149, 0.387], ["C", 0.05, 0.848, 0.387], ["C", 0.1493, 0.5498, 0.3868], ["Si", 0.1001, 0.1997, 0.3511], ["Si", 0.1996, 0.8988, 0.351], ["Si", 0.2996, 0.5999, 0.3511], ["Si", 0.3998, 0.2992, 0.3515], ["Si", 0.4991, 0.999, 0.3513], ["Si", 0.6002, 0.6998, 0.3515], ["Si", 0.6992, 0.3998, 0.3516], ["Si", 0.8001, 0.0992, 0.3514], ["Si", 0.8995, 0.7999, 0.3512], ["Si", 0.0001, 0.5001, 0.351], ["C", 0.15, 0.05, 0.3166], ["C", 0.45, 0.15, 0.3166], ["C", 0.35, 0.45, 0.3166], ["C", 0.65, 0.55, 0.3166], ["C", 0.55, 0.85, 0.3166], ["C", 0.85, 0.95, 0.3166], ["C", 0.75, 0.25, 0.3166], ["C", 0.05, 0.35, 0.3166], ["C", 0.95, 0.65, 0.3166], ["C", 0.25, 0.75, 0.3166], ["Si", 0.0, 0.0, 0.2814], ["Si", 0.3, 0.1, 0.2814], ["Si", 0.2, 0.4, 0.2814], ["Si", 0.5, 0.5, 0.2814], ["Si", 0.4, 0.8, 0.2814], ["Si", 0.7, 0.9, 0.2814], ["Si", 0.6, 0.2, 0.2814], ["Si", 0.9, 0.3, 0.2814], ["Si", 0.8, 0.6, 0.2814], ["Si", 0.1, 0.7, 0.2814], ["C", 0.25, 0.25, 0.2462], ["C", 0.35, 0.95, 0.2462], ["C", 0.45, 0.65, 0.2462], ["C", 0.55, 0.35, 0.2462], ["C", 0.65, 0.05, 0.2462], ["C", 0.75, 0.75, 0.2462], ["C", 0.85, 0.45, 0.2462], ["C", 0.95, 0.15, 0.2462], ["C", 0.05, 0.85, 0.2462], ["C", 0.15, 0.55, 0.2462], ["Si", 0.1, 0.2, 0.211], ["Si", 0.2, 0.9, 0.211], ["Si", 0.3, 0.6, 0.211], ["Si", 0.4, 0.3, 0.211], ["Si", 0.5, 1.0, 0.211], ["Si", 0.6, 0.7, 0.211], ["Si", 0.7, 0.4, 0.211], ["Si", 0.8, 0.1, 0.211], ["Si", 0.9, 0.8, 0.211], ["Si", 1.0, 0.5, 0.211], ["C", 0.15, 0.05, 0.1759], ["C", 0.45, 0.15, 0.1759], ["C", 0.35, 0.45, 0.1759], ["C", 0.65, 0.55, 0.1759], ["C", 0.55, 0.85, 0.1759], ["C", 0.85, 0.95, 0.1759], ["C", 0.75, 0.25, 0.1759], ["C", 0.05, 0.35, 0.1759], ["C", 0.95, 0.65, 0.1759], ["C", 0.25, 0.75, 0.1759], ["Si", 0.0, 0.0, 0.1407], ["Si", 0.3, 0.1, 0.1407], ["Si", 0.2, 0.4, 0.1407], ["Si", 0.5, 0.5, 0.1407], ["Si", 0.4, 0.8, 0.1407], ["Si", 0.7, 0.9, 0.1407], ["Si", 0.6, 0.2, 0.1407], ["Si", 0.9, 0.3, 0.1407], ["Si", 0.8, 0.6, 0.1407], ["Si", 0.1, 0.7, 0.1407], ["C", 0.25, 0.25, 0.1055], ["C", 0.35, 0.95, 0.1055], ["C", 0.45, 0.65, 0.1055], ["C", 0.55, 0.35, 0.1055], ["C", 0.65, 0.05, 0.1055], ["C", 0.75, 0.75, 0.1055], ["C", 0.85, 0.45, 0.1055], ["C", 0.95, 0.15, 0.1055], ["C", 0.05, 0.85, 0.1055], ["C", 0.15, 0.55, 0.1055], ["Si", 0.0993, 0.2012, 0.07], ["Si", 0.1998, 0.8996, 0.0699], ["Si", 0.2997, 0.6007, 0.0704], ["Si", 0.3993, 0.3015, 0.0701], ["Si", 0.5, 0.001, 0.0702], ["Si", 0.6, 0.7011, 0.0704], ["Si", 0.6999, 0.4021, 0.07], ["Si", 0.8008, 0.1008, 0.0702], ["Si", 0.9011, 0.8, 0.07], ["Si", 0.9995, 0.5011, 0.07], ["C", 0.1498, 0.0527, 0.034], ["C", 0.45, 0.1519, 0.0334], ["C", 0.3489, 0.4499, 0.0347], ["C", 0.6501, 0.5525, 0.0353], ["C", 0.5504, 0.8535, 0.0351], ["C", 0.8529, 0.9532, 0.0347], ["C", 0.7508, 0.2505, 0.0343], ["C", 0.0487, 0.3501, 0.0343], ["C", 0.9511, 0.6503, 0.0349], ["C", 0.2501, 0.7497, 0.0352], ["Si", 0.003, 0.9948, 0.9984], ["Si", 0.2987, 0.1005, 0.9996], ["Si", 0.1961, 0.407, 0.9998], ["Si", 0.4984, 0.5094, 0.0008], ["Si", 0.4013, 0.7964, 0.0009], ["Si", 0.7044, 0.8972, 0.0011], ["Si", 0.602, 0.2044, 0.9998], ["Si", 0.898, 0.3074, 0.9986], ["Si", 0.8011, 0.6051, 0.9993], ["Si", 0.0999, 0.6976, 0.9989], ["Al", 0.7939, 0.1004, 0.493], ["N", 0.7253, 0.2747, 0.7511], ["Al", 0.9517, 0.5332, 0.7927], ["N", 0.6525, 0.5513, 0.4522], ["N", 0.3935, 0.4135, 0.7364], ["N", 0.6261, 0.5605, 0.7356], ["Al", 0.8924, 0.3077, 0.5613], ["Al", 0.876, 0.9679, 0.7046], ["N", 0.9218, 0.6652, 0.5947], ["Al", 0.1238, 0.2866, 0.8258], ["N", 0.8564, 0.9627, 0.5922], ["N", 0.1494, 0.0395, 0.897], ["N", 0.4585, 0.6294, 0.5272], ["N", 0.3454, 0.922, 0.5313], ["Al", 0.1956, 0.0361, 0.7005], ["Al", 0.7701, 0.291, 0.6954], ["N", 0.755, 0.7558, 0.9721], ["N", 0.4476, 0.1377, 0.4526], ["N", 0.2424, 0.7278, 0.894], ["N", 0.7466, 0.7518, 0.5225], ["Al", 0.2542, 0.7858, 0.8351], ["N", 0.6381, 0.74, 0.8146], ["Al", 0.2567, 0.5315, 0.7599], ["Al", 0.2899, 0.1949, 0.5713], ["Al", 0.8, 0.0923, 0.926], ["Al", 0.5042, 0.4618, 0.5538], ["Al", 0.1966, 0.8791, 0.9292], ["N", 0.1493, 0.0826, 0.5983], ["N", 0.3507, 0.618, 0.8059], ["N", 0.9027, 0.6739, 0.7571], ["Al", 0.3037, 0.9677, 0.6135], ["N", 0.3499, 0.9492, 0.9679], ["N", 0.0633, 0.8501, 0.9708], ["Al", 0.8961, 0.3276, 0.864], ["N", 0.3721, 0.3685, 0.5895], ["N", 0.5474, 0.846, 0.9006], ["Al", 0.7094, 0.4315, 0.6279], ["N", 0.9473, 0.1569, 0.5249], ["N", 0.8523, 0.9498, 0.4536], ["Al", 0.4221, 0.9305, 0.7153], ["Al", 0.5024, 0.9987, 0.9318], ["N", 0.7486, 0.2608, 0.8969], ["Al", 0.4148, 0.0965, 0.7949], ["N", 0.6235, 0.8316, 0.6104], ["N", 0.306, 0.2378, 0.8243], ["N", 0.8469, 0.4707, 0.6703], ["Al", 0.0, 0.0074, 0.7812], ["N", 0.8401, 0.4521, 0.9706], ["Al", 0.6818, 0.5604, 0.8434], ["N", 0.8513, 0.4527, 0.5231], ["Al", 0.7032, 0.4254, 0.9302], ["Al", 0.0715, 0.7735, 0.7511], ["N", 0.0498, 0.3526, 0.4534], ["Al", 0.5935, 0.3953, 0.7665], ["N", 0.2491, 0.7467, 0.4545], ["Al", 0.7461, 0.8047, 0.7693], ["N", 0.7326, 0.2671, 0.5955], ["Al", 0.6979, 0.9062, 0.5598], ["N", 0.5503, 0.3577, 0.9682], ["Al", 0.3024, 0.5994, 0.4959], ["N", 0.3461, 0.4522, 0.4526], ["Al", 0.0123, 0.0118, 0.5618], ["N", 0.6542, 0.59, 0.9016], ["Al", 0.752, 0.131, 0.7862], ["Al", 0.4905, 0.9913, 0.498], ["O", 0.1101, 0.4405, 0.7882], ["N", 0.9538, 0.6505, 0.4546], ["Al", 0.9978, 0.9706, 0.8622], ["N", 0.4544, 0.1582, 0.9007], ["Al", 0.068, 0.211, 0.6384], ["N", 0.1538, 0.559, 0.5311], ["Al", 0.4634, 0.6584, 0.9117], ["Al", 0.9923, 0.53, 0.6319], ["Al", 0.8235, 0.8003, 0.6227], ["N", 0.2481, 0.2544, 0.9668], ["N", 0.1713, 0.612, 0.6237], ["Al", 0.7032, 0.3964, 0.4888], ["Al", 0.0975, 0.1984, 0.4903], ["N", 0.7542, 0.2465, 0.4518], ["Al", 0.1912, 0.5432, 0.9103], ["N", 0.182, 0.2152, 0.6833], ["N", 0.6535, 0.0522, 0.9682], ["Al", 0.8029, 0.6099, 0.7099], ["N", 0.1475, 0.5485, 0.9691], ["Al", 0.3072, 0.0909, 0.8663], ["N", 0.3169, 0.8259, 0.573], ["Al", 0.4884, 0.7021, 0.5931], ["Al", 0.3275, 0.2577, 0.7145], ["Al", 0.5986, 0.7782, 0.6708], ["N", 0.5527, 0.3397, 0.5139], ["N", 0.2511, 0.2396, 0.517], ["N", 0.8399, 0.9357, 0.8937], ["Al", 0.5943, 0.6966, 0.492], ["N", 0.3689, 0.9429, 0.83], ["Al", 0.9021, 0.8027, 0.4931], ["Al", 0.2711, 0.6983, 0.6691], ["N", 0.4483, 0.6532, 0.9718], ["Al", 0.2044, 0.461, 0.5854], ["N", 0.5856, 0.3405, 0.6656], ["N", 0.5603, 0.8279, 0.7312], ["N", 0.1481, 0.0437, 0.4532], ["Al", 0.5931, 0.2302, 0.86], ["N", 0.4578, 0.6484, 0.6565], ["N", 0.8508, 0.4832, 0.8358], ["N", 0.8701, 0.1362, 0.672], ["Al", 0.3995, 0.2925, 0.4878], ["N", 0.5445, 0.8456, 0.4537], ["N", 0.0499, 0.8544, 0.5276], ["Al", 0.5142, 0.2613, 0.6155], ["O", 0.4254, 0.1069, 0.6043], ["N", 0.9506, 0.1531, 0.9651], ["N", 0.0786, 0.3476, 0.8848], ["Al", 0.5119, 0.6825, 0.7717], ["Al", 0.5563, 0.9002, 0.8426], ["N", 0.0557, 0.9489, 0.7258], ["N", 0.0788, 0.861, 0.8134], ["N", 0.0349, 0.3619, 0.6013], ["Al", 0.7881, 0.6026, 0.5577], ["Al", 0.1167, 0.7148, 0.5705], ["N", 0.6342, 0.5472, 0.5883], ["Al", 0.727, 0.7799, 0.9131], ["N", 0.365, 0.4714, 0.8977], ["N", 0.8181, 0.9747, 0.7624], ["N", 0.3613, 0.0872, 0.738], ["Al", 0.0102, 0.5025, 0.4948], ["N", 0.5997, 0.088, 0.8197], ["Al", 0.1012, 0.2057, 0.926], ["N", 0.9677, 0.1552, 0.821], ["N", 0.5675, 0.402, 0.8268], ["Al", 0.3874, 0.4423, 0.8385], ["Al", 0.4007, 0.3151, 0.9304], ["N", 0.3022, 0.9022, 0.6698], ["N", 0.2008, 0.668, 0.7243], ["Al", 0.201, 0.8958, 0.4945], ["Al", 0.7897, 0.11, 0.6204], ["N", 0.6498, 0.0349, 0.5217], ["Al", 0.501, 0.4966, 0.6918], ["N", 0.7965, 0.7924, 0.6815]]}, "definitions": "The barrier for holes is the channel's valence edge less the insulator's, and that for electrons is the insulator's conduction edge less the channel's. By our own rule, the glass's valence edge passes over one filled level for every 20 anions, which in oxides usually puts it 0.2 to 0.7 eV under the highest, and with nitrogen can put it further. Its conduction edge passes over up to as many empty levels that are spread over fewer than ten atoms.", "run_times": ["r²SCAN and HSE06 on the channel's crystal in our DFT code (8 atoms): 9 s on 16 vCPUs (AMD EPYC).", "melt, quench and vibrations of the glass with PET-MAD, 6 runs (142 atoms): 3,089 to 3,964 s each on 4 vCPUs (AMD EPYC).", "r²SCAN relaxation of the glass in our DFT code, 6 runs (142 atoms): 77 to 174 s each on 16 vCPUs (AMD EPYC, Intel Xeon).", "levels of the glass in our DFT code, once with HSE06 and twice with dielectric-dependent PBE0, 6 runs (142 atoms): 147 to 551 s each on 16 vCPUs (AMD EPYC, Intel Xeon).", "melt and quench of the insulator on the channel with PET-MAD, 10 runs (268 atoms): 891 to 1,949 s each on 16 vCPUs (AMD EPYC, Intel Xeon).", "r²SCAN relaxation of the stack in our DFT code, 10 runs (268 atoms): 69 to 208 s each on 16 vCPUs (AMD EPYC, Intel Xeon)."]}